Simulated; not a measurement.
{"formula": "Nb5Mo4Pt", "space_group": "P4/mmm", "property": "orbital make-up of the electronic states", "method": {"name": "r²SCAN, with Löwdin's projections of the states", "program": "our DFT code", "known_error": "In our tests on 61 crystals, our DFT code and VASP agreed within 0.05 eV on a centre and 1 point on a share nine times in ten, but another choice of orbitals often changes a share by 10 to 60% of itself, and typically moves a centre by 0.1 eV, or by 0.3 for an early metal's d and 0.7 for a metal's p."}, "notes": ["Our DFT code projects the states on free atoms' orbitals, made orthogonal by Löwdin's method, and our own script averages over energy, so counts and shares are approximate.", "A shell's centre is the mean energy of the middle 80% of its filled states, over all its element's atoms, and its marks are the means around their 10% and 90% points. Its count includes its share of the bonds, so a formally empty shell has one too.", "Energies are from the Fermi level, and states are counted down to −12 eV, or −17 for Nb 4d and Mo 4d. A shell may have gaps between its marks, so its centre is a mean and needn't be a level. Weight in a distant band can pull a mark far out, and the centre too.", "Densities of states are of both spins, and are converged to about 5%, except beside narrow peaks and in dips. Those at the Fermi level are averaged over about 0.1 eV, so beside a steep edge they take in its tail.", "The rest of the states lies in shells that aren't named, such as most elements' outer s, or in no orbital, as between the atoms. Most metals' empty p shells aren't projected on, so their neighbours' counts and shares take in part of that weight.", "These states are calculated without spin–orbit coupling, which would split Pt 5d."], "structure": {"cell": {"a": 3.243, "c": 15.918}, "sites": [["Nb", "1a", 0, 0, 0], ["Nb", "2g", 0, 0, 0.2009], ["Nb", "2g", 0, 0, 0.3971], ["Mo", "2h", 0.5, 0.5, 0.1004], ["Mo", "2h", 0.5, 0.5, 0.3031], ["Pt", "1d", 0.5, 0.5, 0.5]], "relaxed_in": "r²SCAN", "starting_structure": "a calculated one from the Alexandria database"}, "values": {"filled_shells": {"Nb 4d": {"electrons_per_atom": 4.1, "centre_eV": -2.4, "lower_mark_eV": -4.5, "upper_mark_eV": -0.7}, "Mo 4d": {"electrons_per_atom": 5.3, "centre_eV": -2.16, "lower_mark_eV": -3.9, "upper_mark_eV": -0.7}, "Pt 5d": {"electrons_per_atom": 8.8, "centre_eV": -4.34, "lower_mark_eV": -5.6, "upper_mark_eV": -1.8}}, "states_at_the_fermi_level_per_eV_per_atom": 0.75, "mean_states_per_eV_per_atom_in_ranges_from_the_fermi_level": {"−1.5 to 0 eV": 1.01, "−0.3 to 0 eV": 0.61, "0 to 0.3 eV": 0.95, "0 to 1.5 eV": 0.67}, "shares_at_the_fermi_level_percent": {"Nb 4d": 49, "Mo 4d": 30, "Pt 5d": 8, "the rest": 13}, "states_at_the_fermi_level_per_eV_per_atom_of_its_element": {"Nb 4d": 0.73, "Mo 4d": 0.57, "Pt 5d": 0.59}}, "ground_state": {"method": "r²SCAN", "program": "our DFT code", "energy_above_hull_meV_per_atom": 47, "magnetic_order": "none"}, "notes_on_the_results": {"notes": ["Within 1.5 eV of the Fermi level the density of states, per eV and atom and averaged over about 0.1 eV, is highest (1.39) at −1.05 eV. Within 1.5 eV of the Fermi level it is lowest (0.44) at +0.95 eV."]}, "run_times": {"this_property": ["Our DFT code, r²SCAN single point with density of states (10 atoms, 363 k-points, 2,000-point k-mesh for the density of states): 19 s on 16 vCPUs (AMD EPYC)."]}}